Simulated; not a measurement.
{"formula": "Co2Zn", "space_group": "C2/m", "property": "relaxed structure and formation energy", "method": {"name": "r²SCAN", "program": "dft", "known_error": "On magnetic metals in our tests, it missed measured formation enthalpies by 0.08 eV per atom and volumes by 2% on average. Its competing phases and elements may have used any of our builds. Put on one zero, their energies agreed within 0.13 meV per atom in nine of ten, but about one magnetic run in fifty ended in another state."}, "notes": ["A learned potential took the relaxation's first steps, and DFT finished it. No distortion of lower symmetry was looked for, except any that an order of spins or orbitals brings, so the crystal may be unstable against one.", "The hull is built from a list of measured and predicted phases of these elements, in the same method. Most of those were relaxed by a learned potential and then loosely by DFT, which in a few left the potential's cell as it was.", "In our tests the cohesive energies of 22 transition metals missed by 0.4 eV per atom on average, and a compound carries its elements' errors in proportion.", "The states at the Fermi level are averaged over about 0.1 eV.", "A label such as Co1 counts that element's sites, in the structure's order.", "The formation energy is relative to ferromagnetic fcc Co (lower in r²SCAN than its usual form) and hcp Zn.", "r²SCAN puts the magnetic metals Cr, Fe and Co too low in energy beside many of their compounds, so one that has been made can seem unstable, most of all where that element is among its competing phases. In our tests, the formation energies of CoSb, Co₂P, Zr₂Co, HfCo₂, FeGe, FeSi and Cr₃Si lay about 0.1 to 0.2 eV per atom above measured ones, but those of Pt's alloys with Cr or Fe (CrPt₃, FePt, FePt₃ and Fe₃Pt) lay about as far below.", "r²SCAN can give a metal moments that are too large, or that the real one lacks, and can choose the wrong order."], "structure": {"cell": {"a": 9.33, "b": 2.54, "c": 6.025, "beta": 105.44}, "sites": [["Co", "4i", 0.026, 0, 0.2918], ["Co", "4i", 0.3663, 0, 0.9734], ["Zn", "4i", 0.309, 0, 0.3594]], "relaxed_in": "r²SCAN", "before_relaxation": {"source": "a calculated one from the Alexandria database", "space_group": "C2/m", "cell": {"a": 9.328, "b": 2.586, "c": 6.098, "beta": 106.58}, "sites": [["Co", "4i", 0.0267, 0, 0.2836], ["Co", "4i", 0.3635, 0, 0.9711], ["Zn", "4i", 0.3141, 0, 0.3636]]}}, "values": {"formation_energy_eV_per_atom": 0.045, "energy_above_hull_meV_per_atom": 83, "cohesive_energy_eV_per_atom": 3.6, "band_gap_eV": 0.0, "states_at_fermi_level_per_eV_per_atom": 0.37, "unenhanced_sommerfeld_coefficient_mJ_per_K2_per_mol_of_atoms": 0.87, "density_g_per_cm3": 8.84, "volume_Å3_per_atom": 11.47, "magnetic_order": "ferromagnetic", "kind_of_order_is_decided_in_this_method": true, "net_moment_μB_per_formula_unit": 3.3, "dimensions_of_bonding": 3, "is_polar": false, "nearest_neighbours_Å": {"Co–Co": 2.43, "Co–Zn": 2.51}, "neighbours": {"Co1": "7 Co at 2.45 to 2.68 Å and 5 Zn (2 at 2.51, 1 at 2.56 and 2 at 2.58 Å) [anticuboctahedron]", "Co2": "9 Co at 2.43 to 2.61 Å and 3 Zn (1 at 2.52 and 2 at 2.56 Å) [anticuboctahedron]", "Zn": "8 Co at 2.51 to 2.58 Å and 4 Zn (2 at 2.54 and 2 at 2.59 Å) [anticuboctahedron]"}, "lowest_mixture_of_other_formulas": [{"formula": "Co2Zn3", "space_group": "P4_132", "share_of_atoms": 0.556, "formation_energy_eV_per_atom": -0.069, "structure_is_from": "our own calculations"}, {"formula": "Co", "share_of_atoms": 0.444}], "energy_above_that_mixture_meV_per_atom": 83}, "notes_on_the_results": {"notes": ["Another structure of this formula, one from Alexandria in space group I4/mmm, lies 33 meV per atom below the crystal. That structure has a formation energy of 0.012 eV per atom and 11.5 Å³ per atom, and is listed with 3 atoms in its primitive cell. On its own mesh of k-points, that structure's gap is zero in r²SCAN."]}, "run_times": {"relaxation_and_ground_state": ["The learned potential PET-OMat, first guess at the structure, which DFT may not use (6 atoms): 11 s on 4 vCPUs (AMD EPYC).", "r²SCAN single point, 2 runs (6 atoms): 6 s (120 k-points, spin-polarised) and 10 s (768 k-points, light settings) on 4 vCPUs (AMD EPYC).", "r²SCAN single point, 27 runs (spin-polarised): from 9 s (6 atoms, 768 k-points, light settings) to 67 s (12 atoms, 384 k-points, light settings) on 16 vCPUs, summing to 9.5 min.", "r²SCAN relaxation, 4 runs (spin-polarised): from 22 s (12 atoms, 324 k-points, 6 steps) to 36 s (6 atoms, 576 k-points, 6 steps) on 16 vCPUs (Intel Xeon), summing to 1.9 min.", "r²SCAN single point with band energies, 2 runs (6 atoms, 1,440 k-points, spin-polarised): 32 s (bands at 437 k-points) and 32 s (bands at 436 k-points) on 16 vCPUs (Intel Xeon).", "Together these used 3.3 vCPU-hours."]}}